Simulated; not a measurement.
{"formula": "Co2(SO4)3", "space_group": "Pbcn", "property": "effective masses", "method": {"name": "r²SCAN+U without spin–orbit coupling or phonons, as the bare bands' conductivity masses, averaged over each edge's carriers at 300 K", "program": "The DFT code and BoltzTraP2 26.3.1"}, "notes": ["A carrier's mass is the harmonic mean over directions.", "The distance to the next band is the least at one k-point, among the states within 0.1 eV of the edge.", "The moments are held in their order, which a real crystal may have lost at 300 K. Another order, even of nearly the same energy, can halve or double a heavy mass.", "Values are capped at 50 mₑ. A heavier mass is only rough, and the interpolation's noise can make it far too light.", "These masses can depend strongly on the U, and with the same U two codes differed by a quarter in one of our tests. Real carriers in such a crystal may hop as small polarons, which are left out.", "The remaining notes are on the crystal's structure and ground state.", "In our tests on oxides, the gap in r²SCAN with a U missed measured ones by 0.5 eV on average, and was about as often too wide as too narrow.", "r²SCAN+U can choose the wrong magnetic order, or give one to a crystal that really has none."], "caution": "Some of these results are doubtful; see the notes after them.", "values": {"electron_mass_mₑ": 13, "electron_masses_by_direction_mₑ": {"along c": 7.9, "along a": 9.8, "along b": "over 50"}, "electron_density_of_states_mass_mₑ": 10, "effective_density_of_conduction_states_at_300_K_per_cm3": 7.9e+20, "conduction_bottom_at": "Γ", "distance_to_the_next_conduction_band_of_its_spin_eV": 0.0, "hole_mass_mₑ": 6.3, "hole_masses_by_direction_mₑ": {"along b": 4.0, "along a": 7.8, "along c": 10}, "hole_density_of_states_mass_mₑ": 4.6, "effective_density_of_valence_states_at_300_K_per_cm3": 2.5e+20, "valence_top_at": "Γ", "distance_to_the_next_valence_band_of_its_spin_eV": 0.0}, "structure": {"cell": {"a": 11.598, "b": 8.446, "c": 8.452}, "sites": [["Co", "8d", 0.1225, 0.2495, 0.047], ["S", "4c", 0, 0.5238, 0.25], ["S", "8d", 0.1491, 0.0916, 0.3877], ["O", "8d", 0.0292, 0.1396, 0.4075], ["O", "8d", 0.0415, 0.3789, 0.88], ["O", "8d", 0.0961, 0.4209, 0.1955], ["O", "8d", 0.1574, 0.0848, 0.8999], ["O", "8d", 0.194, 0.1328, 0.2302], ["O", "8d", 0.2196, 0.1631, 0.5133]], "relaxed_in": "r²SCAN+U (U = 2.3 eV on Co)", "starting_structure": "a calculated one from the Alexandria database"}, "ground_state": {"method": "r²SCAN+U", "program": "dft", "energy_above_hull_meV_per_atom": 38, "magnetic_order": "antiferromagnetic", "kind_of_order_is_decided_in_this_method": false}, "notes_on_the_results": {"notes": ["Electrons, whose edge lies at Γ: 7.94 mₑ along c, 9.80 along a and 250 along b, with a harmonic mean of 12.9. Their density-of-states mass, with all bands and valleys, is 10.0 mₑ. At the edge's own wavevector, the next band of its spin lies 0.11 eV higher. Among the states within 0.1 eV of the edge, that vertical distance falls to zero.", "The gap of these bands, 1.32 eV, is well under HSE06's, 2.53, but HSE06 can overstate the gaps of such compounds, so either may be the nearer.", "The remaining notes are on the crystal's structure and ground state.", "Another structure of this formula, one built by analogy with a form of Fe₂S₃O₁₂, in space group P-1, lies 8 meV per atom below the crystal."], "on_the_method": {"known_error": "We have no test on magnets or on bands as narrow as its electrons' and holes', whose masses depend strongly on the functional and the U, and whose real carriers often hop as small polarons."}}, "run_times": {"this_property": ["r²SCAN+U single point with band energies, 8 runs (68 atoms, 72 k-points, spin-polarised): from 1.7 min (bands at 1 k-point) to 12 min (bands at 160 k-points) on 16 vCPUs, summing to 56 min.", "BoltzTraP2, band interpolation and Boltzmann transport (68 atoms, 60 bands, 162 irreducible k-points): 9 s on 4 vCPUs (AMD EPYC).", "Together these used 15 vCPU-hours."]}}